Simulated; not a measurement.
{"formula": "Y2CuGa3", "space_group": "Fmmm", "property": "optical response and colour of a metal", "method": {"name": "r²SCAN", "program": "dft", "known_error": "In our tests on 21 metals, its reflectance near 633 nm missed the measured one by 4 percentage points in the median, but by 19 to 28 in copper, TiN and AuAl₂, and in an earlier test by 38 in VN."}, "notes": ["The spectrum is that of independent particles, without local fields or spin–orbit coupling. The free electrons' damping isn't calculated, but taken as 0.1 eV. The transitions between bands are smeared by 0.1 eV, and their lifetimes, which would smooth peaks and dips, are left out.", "A reflectance is a flat surface's at normal incidence, and the colour is that of its mirror reflection in daylight. They and ε are means over polarisations. The film is free-standing and has that mean ε, and the sunlight is AM1.5G. The sphere is far smaller than the wavelength, and a value for a range is a mean over photon energy. The dip is the lowest clear local minimum from 390 to 750 nm, and its place is only rough.", "The lowest plasmon is taken as the first energy at which ε₁ rises through zero with an ε₂ under 2, or under 5 if that zero is sharp. The strongest peak of energy loss can lie far higher. Over 8 eV ε₁ often grazes zero, so the plasmon can be many eV wide, and another zero could have counted. Its energy hasn't been tested against measurement."], "values": {"unscreened_plasma_energy_of_free_electrons_eV": 4.18, "least_unscreened_plasma_energy_over_polarisations_eV": 3.91, "polarisation_of_plasmon_and_onset": "along a", "lowest_plasmon_eV": 14.1, "interband_onset_eV": null, "reflectance_percent": {"450 nm": 41, "550 nm": 42, "633 nm": 54, "650 nm": 55}, "permittivity_at_633_nm": {"ε1": -4.2, "ε2": 13}, "dip_in_reflectance": {"wavelength_nm": 510, "reflectance_percent": 37}, "interband_ε2": {"0.5 eV": 56, "0.75 eV": 22, "1 eV": 18, "1.25 eV": 16, "1.5 eV": 21, "2 eV": 12, "3 eV": 11, "5 eV": 10}, "plasmonic_quality_−ε1/ε2_at_633_nm": 0.33, "colour_CIELAB": {"L*": 72, "a*": 10, "b*": 4, "C*": 11}, "sunlight_absorbed_by_an_opaque_piece_percent": 45, "daylight_through_a_10_nm_film_percent": 40, "width_of_hyperbolic_range_eV": 0.0, "absorption_of_a_small_sphere_in_water_um2_per_um3": {"400 to 700 nm": 19, "700 to 1350 nm": 6.6}, "mean_interband_ε2_from_800_to_2500_nm": 23}, "structure": {"cell": {"a": 7.455, "b": 8.583, "c": 14.876}, "sites": [["Y", "8f", 0.25, 0.25, 0.25], ["Y", "8g", 0.2452, 0, 0], ["Cu", "8i", 0, 0, 0.1673], ["Ga", "8i", 0, 0, 0.3309], ["Ga", "16m", 0, 0.2473, 0.0848]], "relaxed_in": "r²SCAN", "starting_structure": "a guess, made by putting other elements into another crystal's structure, and relaxing or resizing it with learned potentials"}, "ground_state": {"method": "r²SCAN", "program": "dft", "energy_above_hull_meV_per_atom": 0, "magnetic_order": "none"}, "notes_on_the_results": {"notes": ["The free electrons' plasma energy is 4.18 eV (4.6 along a, 3.9 along b and 4.0 along c). The plasmon is given for light polarised along a, where the crystal conducts best. That polarisation's ε₁ first rises through zero at 2.17 eV, but with an ε₂ of 11 that is too damped to count as a plasmon. The lowest zero that is sharp, or has little loss, is the plasmon at 14.10 eV.", "Up to 8 eV, the mean ε₂ of the transitions between bands has local peaks of 22 at 1.6 eV and 13 at 3.9 eV. For light polarised along a, the ε₂ of the transitions between bands is already over 1 at 0.3 eV, the lowest energy that is looked at, so no onset is given. A clear window, in which it stays under 1 just above the plasmon, is looked for only where the plasmon lies under 5 eV.", "At 633 nm, by axis, ε is −1.8 + 11i along a, −5.6 + 14i along b and −5.1 + 14i along c. Depending on the polarisation, it reflects 47% along a, 57% along b and 56% along c, a contrast of 10 points.", "Between 0.5 and 5 eV, a small sphere of it in water absorbs with its most prominent peak at 2.24 eV, where its cross-section for each volume is 23 μm² per μm³ and ε is −0.94 + 8.7i for the polarisation that absorbs most. By 5 eV that cross-section has risen further, to 55. The sphere's plasmon needs ε₁ near −3.5 and a small ε₂.", "From 2.68 eV to 4.38 eV, ε₁ is negative for one polarisation and positive for another, and that is the widest of several such stretches. But to count as hyperbolic it has to be larger in size than ε₂ in both, and no such range is 0.05 eV wide. Within that stretch it comes nearest at 3.90 eV, where ε is −1.8 + 8.5i along a, 3.3 + 15i along b and 2.8 + 16i along c."]}, "run_times": {"this_property": ["r²SCAN single point with independent-particle optics (12 atoms, 256 k-points, 171 bands, k·p interpolation between the k-points): 4.9 min on 4 vCPUs (Intel Xeon)."]}}